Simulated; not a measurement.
{"formula": "TaVFe2", "space_group": "P4/mmm", "property": "orbital make-up of the electronic states", "method": {"name": "r²SCAN, with Löwdin's projections of the states", "program": "our DFT code", "known_error": "In our tests on 61 crystals, our DFT code and VASP agreed within 0.05 eV on a centre and 1 point on a share nine times in ten, but another choice of orbitals often changes a share by 10 to 60% of itself, and typically moves a centre by 0.1 eV, or by 0.3 for an early metal's d and 0.7 for a metal's p."}, "notes": ["Our DFT code projects the states on free atoms' orbitals, made orthogonal by Löwdin's method, and our own script averages over energy, so counts and shares are approximate.", "A shell's centre is the mean energy of the middle 80% of its filled states, over all its element's atoms, and its marks are the means around their 10% and 90% points. Its count includes its share of the bonds, so a formally empty shell has one too.", "Energies are from the Fermi level, and states are counted down to −12 eV, or −17 for Ta 5d and V 3d. A shell may have gaps between its marks, so its centre is a mean and needn't be a level. Weight in a distant band can pull a mark far out, and the centre too.", "Densities of states are of both spins, and are converged to about 5%, except beside narrow peaks and in dips. Those at the Fermi level are averaged over about 0.1 eV, so beside a steep edge they take in its tail.", "The rest of the states lies in shells that aren't named, such as most elements' outer s, or in no orbital, as between the atoms. Most metals' empty p shells aren't projected on, so their neighbours' counts and shares take in part of that weight.", "These states are calculated without spin–orbit coupling, which would split Ta 5d.", "The remaining notes are on the crystal's structure and ground state.", "r²SCAN puts the magnetic metals Cr, Fe and Co too low in energy beside many of their compounds, so one that has been made can seem unstable, most of all where that element is among its competing phases.", "r²SCAN can give a metal moments that are too large, or that the real one lacks, and can choose the wrong order."], "values": {"filled_shells": {"Ta 5d": {"electrons_per_atom": 4.1, "centre_eV": -2.61, "lower_mark_eV": -4.7, "upper_mark_eV": -0.5}, "V 3d": {"electrons_per_atom": 3.9, "centre_eV": -2.31, "lower_mark_eV": -4.1, "upper_mark_eV": -0.7}, "Fe 3d": {"electrons_per_atom": 6.8, "centre_eV": -2.53, "lower_mark_eV": -4.1, "upper_mark_eV": -0.8}}, "states_at_the_fermi_level_per_eV_per_atom": 0.81, "mean_states_per_eV_per_atom_in_ranges_from_the_fermi_level": {"−1.5 to 0 eV": 0.99, "−0.3 to 0 eV": 0.84, "0 to 0.3 eV": 0.65, "0 to 1.5 eV": 1.05}, "shares_at_the_fermi_level_percent": {"Fe 3d": 40, "Ta 5d": 26, "V 3d": 20, "the rest": 14}, "states_at_the_fermi_level_per_eV_per_atom_of_its_element": {"Ta 5d": 0.84, "V 3d": 0.63, "Fe 3d": 0.65}}, "structure": {"cell": {"a": 2.969, "c": 6.128}, "sites": [["Ta", "1a", 0, 0, 0], ["V", "1b", 0, 0, 0.5], ["Fe", "2h", 0.5, 0.5, 0.2702]], "relaxed_in": "r²SCAN", "starting_structure": "a calculated one from the Alexandria database"}, "ground_state": {"method": "r²SCAN", "program": "our DFT code", "energy_above_hull_meV_per_atom": 108, "magnetic_order": "ferrimagnetic"}, "notes_on_the_results": {"notes": ["Within 1.5 eV of the Fermi level the density of states, per eV and atom and averaged over about 0.1 eV, is highest (1.46) at +1.25 eV. Within 1.5 eV of the Fermi level it is lowest (0.59) at +0.25 eV."]}, "run_times": {"this_property": ["Our DFT code, r²SCAN single point with density of states (4 atoms, 864 k-points, 5,324-point k-mesh for the density of states, spin-polarised): 85 s on 4 vCPUs (Intel Xeon)."]}}